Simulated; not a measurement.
{"formula": "Y4OsBr4", "space_group": "C2/c", "property": "orbital make-up of the electronic states", "method": {"name": "r²SCAN+rVV10, with Löwdin's projections of the states", "program": "our DFT code", "known_error": "In our tests on 61 crystals, our DFT code and VASP agreed within 0.05 eV on a centre and 1 point on a share nine times in ten, but another choice of orbitals often changes a share by 10 to 60% of itself, and typically moves a centre by 0.1 eV, or by 0.3 for an early metal's d and 0.7 for a metal's p."}, "notes": ["Our DFT code projects the states on free atoms' orbitals, made orthogonal by Löwdin's method, and our own script averages over energy, so counts and shares are approximate.", "A shell's centre is the mean energy of the middle 80% of its filled states, over all its element's atoms, and its marks are the means around their 10% and 90% points. Its count includes its share of the bonds, so a formally empty shell has one too.", "Energies are from the valence-band top, and states are counted down to −12 eV, or −17 for Y 4d and Br 4p. A shell may have gaps between its marks, so its centre is a mean and needn't be a level. Weight in a distant band can pull a mark far out, and the centre too.", "The shares of the highest filled and the lowest empty state are means over any states that are degenerate with them. Those within 0.3 eV can differ, since a flatter band nearby can outweigh that state.", "The rest of the states lies in shells that aren't named, such as most elements' outer s, or in no orbital, as between the atoms. Most metals' empty p shells aren't projected on, so their neighbours' counts and shares take in part of that weight.", "The d shell of Y is wide enough to take in part of the neighbours' states, so its weight in the filled states can be too high.", "These states are calculated without spin–orbit coupling, which would split Br 4p and Os 5d.", "The remaining notes are on the crystal's structure and ground state.", "With spin–orbit coupling a gap in r²SCAN+rVV10 is usually too narrow, so it needn't be nearer the real one than the gap without."], "caution": "The crystal's structure or ground state is in some doubt; see the notes after the results.", "structure": {"cell": {"a": 12.519, "b": 12.398, "c": 6.568, "beta": 90.88}, "sites": [["Y", "8f", 0.0764, 0.1763, 0.4899], ["Y", "8f", 0.1751, 0.0763, 0.0101], ["Os", "4e", 0, 0.9945, 0.25], ["Br", "8f", 0.1184, 0.3045, 0.0947], ["Br", "8f", 0.1933, 0.388, 0.5964]], "relaxed_in": "r²SCAN+rVV10", "starting_structure": "a calculated one from the Materials Project"}, "values": {"filled_shells": {"Y 4d": {"electrons_per_atom": 1.9, "centre_eV": -2.46, "lower_mark_eV": -6.1, "upper_mark_eV": -0.3}, "Os 5d": {"electrons_per_atom": 6.9, "centre_eV": -2.25, "lower_mark_eV": -2.8, "upper_mark_eV": -1.6}, "Br 4p": {"electrons_per_atom": 5.4, "centre_eV": -5.59, "lower_mark_eV": -6.6, "upper_mark_eV": -4.5}}, "shares_within_0.3_eV_of_the_valence_band_top_percent": {"Y 4d": 81, "Br 4p": 2, "the rest": 17}, "shares_within_0.3_eV_of_the_conduction_band_bottom_percent": {"Y 4d": 77, "Os 5d": 10, "Br 4p": 2, "the rest": 10}, "shares_of_the_highest_filled_state_percent": {"Y 4d": 84, "Br 4p": 1, "the rest": 15}, "shares_of_the_lowest_empty_state_percent": {"Y 4d": 81, "Os 5d": 7, "Br 4p": 1, "the rest": 11}}, "ground_state": {"method": "r²SCAN+rVV10", "program": "our DFT code", "energy_above_hull_meV_per_atom": 0, "magnetic_order": "none"}, "notes_on_the_results": {"notes": ["The remaining notes are on the crystal's structure and ground state.", "At its size, the gap in r²SCAN+rVV10 is typically 20 to 40% too narrow, by our tests, and can be under half the real one."]}, "run_times": {"this_property": ["Our DFT code, r²SCAN+rVV10 single point with density of states (18 atoms, 80 k-points, 441-point k-mesh for the density of states): 57 s on 16 vCPUs (AMD EPYC)."]}}